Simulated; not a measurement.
{"material": "amorphous Hf₆₇Zr₃₃ oxide", "family": "amorphous high-κ oxides", "design": {"base": "Hf", "second": "Zr", "second_percent": 33, "third": null, "third_percent": 0, "fourth": null, "fourth_percent": 0, "nitrogen": 0}, "nominal_atomic_percent": {"Hf": 22.33, "O": 66.67, "Zr": 11.0}, "method": "One cell of this glass, which learned potentials quenched from the melt and DFT then relaxed. One cell's values scatter about the glass's. Springs kept the hot anions from pairing. So fast a quench leaves more disorder than a real glass has, and the composition may really crystallise or unmix. VASP then calculated the cells in r²SCAN+rVV10 at one k-point, without spin. A cell counts as relaxed if no force is over 0.15 eV/Å. A learned potential proposes how the ions follow a strain or a field, and directions in which it slides are pinned. That can leave one cell's modulus a fifth too high. The moduli are Voigt's averages, an upper bound. Neighbours are counted within 1.32 times the cation's usual distance to its three nearest anions, and their means are over the cations. The mean bond length averages each kind of bond's median. The formation energy is from the elements' crystals and molecules, whose runs had their own cutoff and k-meshes, with no correction. The electrons' responses are plain r²SCAN's. The spectrum is of independent electrons on a finer mesh, with the empty bands raised by HSE06's shift. Tauc's line is fitted where α is 30,000 to 200,000 per cm, and no gap is given where it ends well below the cells' lowest transitions. The index is at 633 nm, from ε∞ in a finite field, with that spectrum's dispersion.", "check_against_measurements": {"summary": "Against measurements on dense films and bulk glasses of oxides and oxynitrides, this method's mean error, and its root-mean-square error in a change, were: density 1% low and 5% (45 cases); Young's modulus 18% low and 21% (29 cases); index 1% high and 3% (34 cases); dielectric constant κ 3% low and 37% (76 cases); Tauc gap 13% low and 23% (31 cases, and 1 with no value). Over amorphous materials of all sorts, they were 1% high and 2% for 50 bond lengths, and 1% high and 13% for 53 coordination numbers. No formation energy or thermal conductivity was compared.", "properties": {"density": {"bar": "met", "least_change_taken_as_resolved": "12%"}, "Young's modulus": {"bar": "missed, with an error in a change of 21% (23% among films), against a bar of 11% and 64% for predicting no change", "least_change_taken_as_resolved": "26%"}, "refractive index": {"bar": "missed, with an error in a change of 4.1% among films, against a bar of 3.5% and 19% for predicting no change", "least_change_taken_as_resolved": "7%"}, "dielectric constant κ": {"bar": "missed, with an error in a change of 37% (45% among films), against a bar of 15% and 90% for predicting no change", "least_change_taken_as_resolved": "57%"}, "Tauc gap": {"bar": "missed, with an error in a change of 23%, against a bar of 9% and 39% for predicting no change", "least_change_taken_as_resolved": "26%"}, "mean bond length": {"bar": "missed, with an error in a change of 2.7% among films, against a bar of 2% and 22% for predicting no change", "least_change_taken_as_resolved": "4%"}, "mean coordination number": {"bar": "missed, with an error in a change of 13% (15% among films), against a bar of 10% and 69% for predicting no change", "least_change_taken_as_resolved": "17%"}}}, "known_limit": "In the comparison with measurements, five of nine films with much La or Zr had a calculated κ of 1.6 to 1.8 times the measured one, though two of LaLuO₃ had a third too little. So a rise in κ that comes from adding either may not be real.", "atoms_in_the_cell": {"Hf": 22, "O": 66, "Zr": 11}, "density_g_per_cm3": 7.821, "youngs_modulus_gpa": 141.214, "mean_coordination": 6.242, "mean_bond_length_angstrom": 2.106, "formation_energy_ev_per_atom": -3.685, "static_dielectric_constant": 18.131, "refractive_index": 2.084, "tauc_gap_ev": 5.34, "bulk_modulus_gpa": 107.41, "shear_modulus_gpa": 55.124, "electronic_dielectric_constant": 4.211, "hse06_gap_between_levels_at_gamma_ev": 5.067, "failures": [], "structure_from_the_learned_potential": {"cubic_cell_side_angstrom": 10.876, "positions_angstrom": {"Hf": [[3.017, 2.465, 0.175], [9.539, 3.473, 2.968], [9.192, 4.037, 6.967], [8.188, 6.839, 2.254], [6.936, 4.234, 4.501], [1.398, 5.898, 8.043], [4.719, 7.222, 2.043], [0.87, 9.206, 5.697], [6.145, 8.077, 4.994], [6.88, 8.938, 8.581], [7.072, 0.651, 4.207], [1.153, 1.844, 4.77], [3.444, 8.324, 7.538], [7.804, 5.932, 9.369], [6.464, 3.692, 1.113], [4.319, 0.102, 9.297], [4.068, 2.757, 3.905], [3.859, 5.98, 4.873], [2.115, 4.76, 2.29], [9.033, 7.309, 6.082], [0.898, 10.756, 10.195], [5.376, 3.308, 7.299]], "O": [[4.605, 7.277, 6.31], [3.603, 8.815, 1.4], [0.994, 4.009, 8.64], [0.24, 1.827, 10.118], [5.425, 1.739, 5.122], [9.841, 8.008, 1.992], [10.806, 7.492, 4.723], [7.304, 3.44, 6.369], [2.97, 0.958, 4.135], [8.898, 6.406, 0.328], [3.142, 6.741, 8.86], [0.656, 7.003, 9.699], [9.244, 4.455, 9.074], [7.538, 10.646, 2.523], [6.0, 7.052, 9.0], [4.779, 4.128, 5.42], [2.839, 9.475, 9.432], [4.577, 1.1, 0.083], [7.763, 4.888, 2.603], [4.622, 3.741, 0.109], [1.579, 9.44, 3.608], [4.971, 1.375, 7.799], [7.86, 10.622, 8.339], [2.83, 9.762, 6.156], [0.569, 0.067, 8.175], [2.332, 5.52, 6.279], [8.082, 7.595, 4.281], [0.12, 4.982, 2.993], [9.964, 10.002, 10.276], [6.567, 7.835, 1.91], [7.266, 8.315, 6.645], [4.027, 6.51, 0.294], [4.029, 5.411, 2.791], [1.676, 6.594, 1.388], [1.562, 4.013, 0.441], [9.953, 8.989, 6.704], [10.594, 5.825, 6.826], [8.364, 0.253, 5.539], [7.978, 2.479, 3.789], [2.564, 1.786, 6.482], [3.882, 4.187, 8.256], [2.025, 6.391, 3.903], [3.124, 2.866, 2.125], [2.26, 3.798, 4.24], [4.326, 7.872, 3.887], [2.088, 0.632, 0.973], [5.901, 9.894, 10.203], [4.956, 9.725, 7.694], [0.281, 0.268, 5.576], [0.072, 2.131, 3.168], [8.527, 7.9, 9.203], [4.92, 0.357, 2.525], [2.612, 1.369, 9.293], [1.038, 8.98, 0.652], [5.723, 3.372, 2.967], [5.682, 10.069, 4.991], [6.396, 4.355, 8.665], [9.798, 2.13, 7.625], [0.266, 3.333, 5.923], [6.043, 6.055, 4.468], [6.581, 5.396, 0.102], [8.157, 5.895, 7.251], [9.089, 4.74, 4.897], [9.296, 3.466, 1.024], [1.524, 7.888, 7.134], [7.06, 1.933, 0.567]], "Zr": [[10.054, 8.071, 10.686], [4.283, 0.305, 6.076], [3.04, 10.521, 2.404], [6.314, 0.189, 1.018], [0.806, 7.79, 2.779], [9.391, 0.134, 7.225], [1.112, 2.056, 7.884], [4.813, 5.389, 9.592], [2.465, 7.721, 10.686], [10.571, 3.658, 10.419], [0.658, 5.261, 5.04]]}}, "structure_relaxed_by_dft": {"cubic_cell_side_angstrom": 10.832, "positions_angstrom": {"Hf": [[3.003, 2.448, 0.189], [9.483, 3.469, 2.942], [9.178, 4.007, 6.922], [8.158, 6.861, 2.253], [6.916, 4.26, 4.479], [1.402, 5.854, 7.992], [4.709, 7.195, 2.034], [0.899, 9.198, 5.664], [6.13, 8.063, 4.97], [6.854, 8.897, 8.539], [7.004, 0.661, 4.175], [1.172, 1.863, 4.724], [3.445, 8.28, 7.517], [7.754, 5.901, 9.299], [6.622, 3.631, 1.106], [4.299, 0.059, 9.318], [4.104, 2.768, 3.872], [3.837, 5.983, 4.838], [2.108, 4.746, 2.266], [9.023, 7.296, 6.059], [0.807, 10.741, 10.217], [5.354, 3.272, 7.236]], "O": [[4.619, 7.246, 6.278], [3.61, 8.811, 1.4], [0.946, 3.979, 8.618], [0.13, 1.833, 10.074], [5.412, 1.794, 5.195], [9.812, 7.987, 1.971], [10.78, 7.49, 4.69], [7.295, 3.43, 6.324], [2.979, 0.98, 4.111], [8.856, 6.358, 0.318], [3.142, 6.685, 8.814], [0.66, 6.948, 9.635], [9.174, 4.408, 9.018], [7.571, 10.546, 2.55], [5.963, 7.011, 8.972], [4.793, 4.163, 5.378], [2.864, 9.398, 9.373], [4.32, 0.78, 0.357], [7.772, 4.91, 2.606], [4.672, 3.581, 0.072], [1.629, 9.463, 3.574], [4.947, 1.372, 7.849], [7.805, 10.589, 8.295], [2.83, 9.737, 6.159], [0.569, 0.057, 8.184], [2.325, 5.496, 6.227], [8.07, 7.574, 4.255], [0.115, 4.95, 2.935], [9.842, 9.961, 10.279], [6.546, 7.861, 1.84], [7.252, 8.279, 6.612], [3.996, 6.435, 0.311], [4.011, 5.386, 2.785], [1.662, 6.573, 1.37], [1.533, 3.96, 0.438], [9.945, 8.973, 6.677], [10.549, 5.81, 6.792], [8.316, 0.271, 5.508], [7.919, 2.485, 3.736], [2.584, 1.796, 6.462], [3.844, 4.14, 8.205], [2.014, 6.385, 3.854], [3.124, 2.85, 2.121], [2.261, 3.796, 4.212], [4.304, 7.87, 3.866], [1.898, 0.683, 1.044], [5.893, 9.833, 10.163], [4.948, 9.684, 7.687], [0.309, 0.316, 5.596], [0.063, 2.137, 3.136], [8.511, 7.844, 9.125], [5.052, 0.507, 2.707], [2.596, 1.35, 9.299], [1.025, 8.933, 0.612], [5.736, 3.401, 2.916], [5.662, 10.047, 5.018], [6.365, 4.334, 8.598], [9.762, 2.117, 7.575], [0.284, 3.329, 5.893], [6.018, 6.078, 4.35], [6.548, 5.33, 0.099], [8.118, 5.861, 7.189], [9.091, 4.708, 4.847], [9.04, 3.424, 0.986], [1.537, 7.837, 7.073], [6.914, 1.802, 0.477]], "Zr": [[10.009, 8.013, 10.628], [4.265, 0.329, 6.095], [3.127, 10.616, 2.322], [6.297, 0.085, 1.075], [0.837, 7.829, 2.75], [9.346, 0.132, 7.188], [1.107, 2.038, 7.85], [4.788, 5.304, 9.57], [2.462, 7.676, 10.624], [10.467, 3.657, 10.395], [0.648, 5.256, 4.988]]}}, "run_times": ["melt and quench on the learned potential PET-MAD-S 1.6 (with VASP's single points, to correct its pressure), 6 runs (99 to 102 atoms): 6,567 to 11,478 s each on 4 vCPUs (AMD EPYC).", "r²SCAN+rVV10 relaxation in VASP, 6 runs (99 to 102 atoms): 400 to 1,282 s each on 16 vCPUs (AMD EPYC, Intel Xeon).", "r²SCAN response to a field in VASP, 4 runs (99 to 102 atoms): 1,386 to 2,286 s each on 16 vCPUs (AMD EPYC).", "r²SCAN+rVV10 force constants in VASP, 4 runs (99 to 102 atoms): 801 to 1,277 s each on 16 vCPUs (AMD EPYC).", "r²SCAN+rVV10 elastic constants in VASP, 6 runs (99 to 102 atoms): 949 to 1,501 s each on 16 vCPUs (AMD EPYC, Intel Xeon).", "HSE06 levels in VASP, 4 runs (99 to 102 atoms): 182 to 296 s each on 16 vCPUs (AMD EPYC, Intel Xeon).", "r²SCAN optical spectrum in VASP, 4 runs (99 to 102 atoms): 614 to 939 s each on 16 vCPUs (AMD EPYC)."]}